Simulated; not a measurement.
{"formula": "Ag2CdSnSeS3", "space_group": "Cm", "property": "Seebeck coefficient against doping and temperature", "of": {"carriers": "electrons"}, "method": {"name": "Boltzmann equation at a constant relaxation time, on HSE06's bands with spin–orbit coupling, as our own script fitted them to its levels and r²SCAN's", "program": "The DFT code and BoltzTraP2 26.3.1", "known_error": "In our tests on 16 doped crystals with gaps under 1 eV in r²SCAN, it missed 66 measured coefficients by 20 μV/K in the median, and nine in ten by under 70."}, "notes": ["BoltzTraP2 interpolated the bands from 298 k-points that symmetry leaves distinct, and misses further points near the edges by about 2 meV.", "Each mass is that of one parabolic band with as many electrons and the same conductivity or Seebeck coefficient.", "The values without an axis are for grains of all orientations side by side. In so low a symmetry the axes are the conductivity's principal ones, which are found anew at each doping and temperature.", "While one sign of carrier conducts, the coefficient depends on how the relaxation time changes with energy, and not on its length. The second set of values has scattering in proportion to the density of states, which in doped crystals missed measurements by more, nearly always falling short, and sometimes had the wrong sign.", "The highest power factor is sought among the dopings of 10¹⁷ to 10²¹ per cm³ that give the coefficient the carriers' own sign, and leave the Fermi level within 0.5 eV of the gap.", "Doping only moves the Fermi level in the static crystal's bands, which is crude at 10²¹ per cm³. Phonon drag and polarons are left out, and whether the crystal can be so doped or so heated isn't calculated.", "The remaining notes are on the crystal's structure and ground state.", "r²SCAN+rVV10 puts Cu's and Ag's filled d levels too high, so such a compound's gap is typically 0.6 to 1.1 eV too narrow, and can close."], "caution": "Some of these results are doubtful; see the notes after them.", "values": {"net_doping_per_cm3": [1e+18, 1e+19, 1e+20, 1e+21], "seebeck_coefficient_microvolt_per_K": {"300 K": [-256, -96, -27, null], "600 K": [-348, -166, -54, null], "900 K": [-405, -217, -80, null]}, "seebeck_coefficient_with_scattering_by_density_of_states_microvolt_per_K": {"300 K": [-205, -58, -6, null], "600 K": [-290, -113, -14, null], "900 K": [-341, -155, -25, null]}, "seebeck_coefficient_by_axis_microvolt_per_K": {"best conducting": {"300 K": [-256, -96, -27, null], "600 K": [-348, -166, -54, null], "900 K": [-405, -217, -80, null]}, "second": {"300 K": [-255, -95, -27, null], "600 K": [-347, -165, -55, null], "900 K": [-403, -216, -81, null]}, "third": {"300 K": [-256, -96, -26, null], "600 K": [-348, -166, -53, null], "900 K": [-406, -218, -79, null]}}, "conductivity_over_relaxation_time_1e18_per_ohm_m_s": {"300 K": [0.17, 1.6, 11, null], "600 K": [0.16, 1.5, 11, null], "900 K": [0.14, 1.4, 10, null]}, "conductivity_over_relaxation_time_by_axis_1e18_per_ohm_m_s": {"best conducting": {"300 K": [0.18, 1.7, 12, null], "600 K": [0.16, 1.6, 11, null], "900 K": [0.15, 1.4, 11, null]}, "second": {"300 K": [0.17, 1.5, 11, null], "600 K": [0.15, 1.4, 11, null], "900 K": [0.14, 1.3, 10, null]}, "third": {"300 K": [0.17, 1.5, 11, null], "600 K": [0.15, 1.4, 10, null], "900 K": [0.14, 1.3, 9.9, null]}}, "undoped_seebeck_coefficient_microvolt_per_K": {"600 K": -633, "900 K": -428}, "undoped_seebeck_coefficient_with_scattering_by_density_of_states_microvolt_per_K": {"600 K": -948, "900 K": -626}, "undoped_seebeck_coefficient_by_axis_microvolt_per_K": {"best conducting": {"600 K": -353, "900 K": -251}, "second": {"600 K": -792, "900 K": -557}, "third": {"600 K": -820, "900 K": -507}}, "undoped_conductivity_over_relaxation_time_1e18_per_ohm_m_s": {"600 K": 6.9e-05, "900 K": 0.0055}, "undoped_conductivity_over_relaxation_time_by_axis_1e18_per_ohm_m_s": {"best conducting": {"600 K": 7.9e-05, "900 K": 0.0061}, "second": {"600 K": 6.4e-05, "900 K": 0.0053}, "third": {"600 K": 6.3e-05, "900 K": 0.0051}}, "undoped_carriers_of_each_sign_per_cm3": {"600 K": 360000000000000.0, "900 K": 3.2e+16}, "fermi_level_above_the_conduction_band_bottom_eV": {"300 K": [-0.01, 0.1, 0.39, null], "600 K": [-0.08, 0.07, 0.38, null], "900 K": [-0.17, 0.03, 0.36, null]}, "conductivity_mass_in_electron_masses": {"300 K": [0.16, 0.18, 0.26, null], "600 K": [0.18, 0.19, 0.26, null], "900 K": [0.2, 0.21, 0.27, null]}, "seebeck_mass_in_electron_masses": {"300 K": [0.15, 0.16, 0.19, null], "600 K": [0.16, 0.16, 0.2, null], "900 K": [0.17, 0.17, 0.2, null]}, "highest_power_factor_over_relaxation_time_1e10_W_per_m_K2_s": {"300 K": 1.5, "600 K": 4.2, "900 K": 7.4}, "doping_at_that_power_factor_per_cm3": {"300 K": 5e+18, "600 K": 2e+19, "900 K": 3e+19}, "seebeck_coefficient_at_that_power_factor_microvolt_per_K": {"300 K": -136, "600 K": -135, "900 K": -135}, "gap_of_these_bands_eV": 1.14}, "structure": {"cell": {"a": 8.214, "b": 8.092, "c": 7.252, "beta": 124.16}, "sites": [["Ag", "4b", 0, 0.2295, 0], ["Cd", "2a", 0.4849, 0, 0.481], ["Sn", "2a", 0.9853, 0, 0.4856], ["Se", "2a", 0.3576, 0, 0.7452], ["S", "2a", 0.8603, 0, 0.7182], ["S", "4b", 0.3681, 0.261, 0.2417]], "relaxed_in": "r²SCAN+rVV10", "starting_structure": "a calculated one from the Open Quantum Materials Database"}, "ground_state": {"method": "r²SCAN+rVV10", "program": "dft", "energy_above_hull_meV_per_atom": 23, "magnetic_order": "none"}, "notes_on_the_results": {"notes": ["The bands are r²SCAN's, corrected by a fit to HSE06's own levels at 49 k-points. Near the edges the fit misses a point that is left out of it by about 3 meV, on average.", "The bands have a gap of 1.14 eV, against a gap of 0.52 eV in r²SCAN with spin–orbit coupling.", "Within 0.3 eV of their bottom, the conduction bands have minima at Γ (one valley).", "The undoped values hang on the gap, and the coefficient above all on the assumption that electrons and holes have the same relaxation time. At 600 and 900 K they hold only for a perfect crystal, since a real one's defects can outnumber so few carriers. At 600 K the coefficient can be tens of μV/K off, since the sums count no state over 18 kT from the Fermi level. At 300 K the gap is too wide for the sums to give them.", "A null Seebeck coefficient at one doping is where the Fermi level would lie over 0.5 eV beyond the gap, which wasn't calculated."]}, "run_times": {"this_property": ["r²SCAN single point, 2 runs (8 atoms): 11 s (60 k-points) and 22 s (180 k-points) on 4 vCPUs (AMD EPYC).", "r²SCAN single point with band energies (8 atoms, 128 k-points, bands at 172 k-points): 14 s on 16 vCPUs (AMD EPYC).", "r²SCAN single point with band energies (8 atoms, 128 k-points, bands at 5 k-points): 18 s on 4 vCPUs (AMD EPYC).", "r²SCAN+SOC single point with band energies, 7 runs (8 atoms, 100 k-points): from 18 s (bands at 5 k-points) to 56 s (bands at 83 k-points) on 16 vCPUs (AMD EPYC), summing to 4.1 min.", "Gaussian-process model of a hybrid's correction to the bands, 3 runs: 1 to 2 s each on 4 vCPUs (AMD EPYC), summing to 5 s.", "HSE06+SOC single point with band energies, 2 runs (8 atoms, 16 k-points, light settings): 3.4 min (bands at 23 k-points) and 4.2 min (bands at 18 k-points) on 16 vCPUs (AMD EPYC).", "BoltzTraP2, band interpolation and Boltzmann transport (8 atoms, 8 bands, 298 irreducible k-points): 15 s on 4 vCPUs (AMD EPYC).", "BoltzTraP2, band interpolation and search for valleys (8 atoms, 8 bands, 298 irreducible k-points): 13 s on 4 vCPUs (AMD EPYC).", "Together these used 3.3 vCPU-hours."]}}